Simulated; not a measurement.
{"title": "Ligand's removal by adsorbed hydrogen, on bare Ir(111): first CH₄ dissociates at a bond to H; and in this step the two parts join again and leave", "sort": "ligand's removal by adsorbed hydrogen", "process": "Steps of this sort occur in the reducing step of a metal's deposition. These molecules and this surface are one of many combinations that were calculated for comparison, and need not be a working process.", "equation": "Me* + H* → CH₄", "notation": "A star marks what is bound to the surface.", "surface": "bare Ir(111), carrying the product of CH₄ → Me* + H*", "molecules": ["CH₄, methane"], "series": [{"series": "on several surfaces: first CH₄ dissociates at a bond to H; and in this step the two parts join again and leave", "what_changes": "the surface", "here": "bare Ir(111)"}, {"series": "on bare Ir(111): first HL dissociates at a bond to H; and in this step the two parts join again and leave", "what_changes": "the ligand L", "here": "Me"}], "method": {"slab": "The slab was cut from the bulk crystal, with 4 atomic layers. The lowest 2 are held at the bulk's places. The cell has r²SCAN+rVV10's own lattice constants. For this record DFT relaxed all but the 32 held atoms of the slab's 69 (Ir₆₄CH₄), in a periodic cell of 10.84 by 10.84 Å at 120° (1.02 nm²) that is 25 Å high.", "dft": "Plane-wave PAW DFT in our DFT code, with a cutoff of 570 eV (around which the plane waves fade out), a 3×3 mesh of k-points shifted from Γ by 0.5 and 0.5 of a step, Gaussian smearing of 0.2 eV and a dipole correction. Each gas is one molecule in a box, at the same cutoff. Structures were converged on r²SCAN+rVV10's own forces, to 0.03 eV/Å unless a doubt says otherwise, by our optimiser, in which a learned potential only chooses the next point. Each energy is then a single point with a search for lower electronic states, magnetic ones included. The values in rev-vdW-DF2 and RPBE are such single points on r²SCAN+rVV10's structures, and not those methods' own minima or saddles. RPBE has no dispersion term, so can put a state that dispersion binds, as it does a large adsorbed molecule, far too high.", "search": "Paths were searched with the potential PET-MAD (PET-MAD-S 1.6, learned from r²SCAN without spin), with D3(BJ) added. From 1 choice of reacting atoms it relaxed 193 poses with the bonds half made, tried to climb from 5 of them to saddles, and drove the bonds from 20 other starts, and found 25 paths, repeats included. A second learned potential made 119 further searches for saddles. The path that is given began as the second potential's proposal. 4 of the lowest paths were then tried in DFT. The record gives one that runs downhill from the gas if there is one, and otherwise the lowest, preferring those without side reactions. Each saddle has a negative curvature in DFT, and was followed down on both sides. A lower path, or another reaction altogether, may exist.", "zero_point_terms": "They are harmonic, from the vibrations of 7 atoms at and around the reacting bonds, with all the others held. Each is for r²SCAN+rVV10's own states, and needn't suit a method whose value is between others.", "warnings": "The optimiser's points go through the program's interface for dynamics, which can warn of a trajectory's energy whenever the search jumps to an unrelated structure. A real change of electronic state at a given structure shows against its single point, and is then listed as a doubt."}, "known_errors": ["Too few measurements were found to check this sort of step. Against the barrier to H₂'s desorption from Cu(111), derived from experiments, r²SCAN+rVV10 was 0.10 eV too high (11% of its size). On the same structures the error was 0.01 eV (1%) in rev-vdW-DF2, 0.01 eV (1%) in RPBE.", "In 97 random steps of this kind, searched with one potential, a second search with twice the tries found a path more than 0.1 eV lower, or one with no barrier, in 16, where barriers averaged 0.9 eV. Three slower ones hadn't ended, and neither search can find a mechanism that wasn't among its routes.", "On our structures, mostly of non-metals, VASP's single points repeated 133 of r²SCAN+rVV10's barriers to 0.008 eV on average (1% of their mean size), and 159 reaction energies to 0.012 eV (1%). A finer k-mesh moved such values by under 0.01 eV on average (under 1%), and by 0.17 eV at most.", "Energies are electronic ones, extrapolated to no smearing, with no zero-point, thermal or entropy terms and no spin–orbit coupling. They hold for this slab and coverage, and the slab's size wasn't varied for this case."], "reacting_bonds": {"site_and_mechanism": "from neighbouring sites", "bonds_to_form": ["H66–C65"], "bonds_free_to_break_or_stay": ["H66–Ir52", "C65–Ir51"]}, "outcome": "One saddle was found on the path.", "values": [{"quantity": "barrier", "definition": "The energy of the saddle less that of the surface before the step. The path itself starts 0.16 eV above the latter, and no barrier between those two was calculated.", "eV": {"r²SCAN+rVV10": 0.68, "rev-vdW-DF2": 0.66, "RPBE": 0.62}, "agreement": "The slab's 2 methods with dispersion span 0.02 eV, or 3% of r²SCAN+rVV10's value.", "zero_point_term_to_add_eV": {"r²SCAN+rVV10": -0.04}}, {"quantity": "reverse barrier", "definition": "The energy of the saddle less that of the path's end.", "eV": {"rev-vdW-DF2": 0.68, "RPBE": 0.96}, "zero_point_term_to_add_eV": {"r²SCAN+rVV10": -0.11}}, {"quantity": "reaction energy", "definition": "The energy of the products apart less that of the surface before the step. It's negative where the step releases energy. The surface after was relaxed from this path's end, and may not be in its lowest form.", "eV": {"rev-vdW-DF2": 0.1, "RPBE": -0.48}, "zero_point_term_to_add_eV": {"r²SCAN+rVV10": 0.05}}, {"quantity": "reaction energy before anything leaves", "definition": "The energy of the path's end less that of the surface before the step.", "eV": {"r²SCAN+rVV10": 0.07, "rev-vdW-DF2": -0.02, "RPBE": -0.35}, "agreement": "The slab's 2 methods with dispersion lie on both sides of zero, and span 0.09 eV. RPBE, without dispersion, has the opposite sign to r²SCAN+rVV10.", "zero_point_term_to_add_eV": {"r²SCAN+rVV10": 0.07}}, {"quantity": "desorption energy of what leaves", "definition": "The energy of the products apart less that of the path's end. It includes the surface's relaxation afterwards, and no barrier to it was searched for.", "eV": {"r²SCAN+rVV10": 0.19, "rev-vdW-DF2": 0.13, "RPBE": -0.14}, "agreement": "The slab's 2 methods with dispersion agree on the sign, and span 0.06 eV, or 32% of r²SCAN+rVV10's value. RPBE, without dispersion, has the opposite sign to r²SCAN+rVV10.", "zero_point_term_to_add_eV": {"r²SCAN+rVV10": -0.02}}], "rate_constants": {"about": "log₁₀ of rates in s⁻¹ over one saddle at one site, by harmonic transition-state theory. Each takes its method's energies, and r²SCAN+rVV10's quantum vibrations of the atoms that the zero-point terms cover, with those under 50 cm⁻¹ raised to that. The spread is that of the methods with dispersion. It isn't the whole error, since tunnelling, other paths, anharmonic motion and the other atoms' entropy are left out. None is given where a barrier is too low for the theory, or from a molecule that the method binds by under 3kT. They haven't been checked against measurements, and aren't rates of growth or etching.", "tables": [{"of": "From the surface before the step over the saddle.", "rates": [{"celsius": 100, "log10_per_second": {"r²SCAN+rVV10": 4.4, "rev-vdW-DF2": 4.8, "RPBE": 5.3}, "spread_in_decades": 0.4}, {"celsius": 200, "log10_per_second": {"r²SCAN+rVV10": 6.4, "rev-vdW-DF2": 6.6, "RPBE": 7.0}, "spread_in_decades": 0.2}, {"celsius": 300, "log10_per_second": {"r²SCAN+rVV10": 7.6, "rev-vdW-DF2": 7.8, "RPBE": 8.2}, "spread_in_decades": 0.2}, {"celsius": 400, "log10_per_second": {"r²SCAN+rVV10": 8.5, "rev-vdW-DF2": 8.7, "RPBE": 9.0}, "spread_in_decades": 0.2}]}, {"of": "Backwards from the path's end over the saddle. The molecule can desorb instead, so this doesn't rank gases by how readily they react.", "rates": [{"celsius": 100, "log10_per_second": {"r²SCAN+rVV10": 4.6, "rev-vdW-DF2": 3.7, "RPBE": null}, "spread_in_decades": 0.9}, {"celsius": 200, "log10_per_second": {"r²SCAN+rVV10": 6.0, "rev-vdW-DF2": null, "RPBE": null}}, {"celsius": 300, "log10_per_second": {"r²SCAN+rVV10": 6.9, "rev-vdW-DF2": null, "RPBE": null}}]}]}, "notes": ["A separate search over sites and conformers found no product of this equation alone that lies more than 0.05 eV below this path's."], "states": {"about": "All of these are r²SCAN+rVV10's, unless a key names another method. An atom's number is its place in the cell, and a bonded neighbour is any atom within about 1.3 times the sum of the covalent radii, which at a saddle can be a mere contact. Energies count from the surface before the step, with any arriving gas far away. An imaginary wavenumber is from DFT's curvature along a direction that the optimiser's model gave, so its size is a lower limit. Stiff vibrations are the harmonic ones above 1300 cm⁻¹, of the atoms around the reacting bonds alone. Where a molecule has no bound empty level, its LUMO is a state of its box. A d band's centre is taken from 10 eV below the Fermi level to 5 eV above. The dipole is the whole cell's, and is positive where its positive end is on top.", "in_order": [{"state": "the surface before the step", "is": "a minimum", "energy_eV": 0.0, "lengths_Å": {"H66–C65": 2.93, "H66–Ir52": 1.59, "C65–Ir51": 2.11}, "stiff_vibrations_per_cm": [1427, 1428, 2206, 3014, 3105, 3111], "bonded_neighbours_Å": {"Ir51": "C65 2.11, 9 Ir at 2.72 to 2.75", "Ir52": "H66 1.59, 9 Ir at 2.71 to 2.74", "C65": "H67 1.09, H69 1.09, H68 1.09, Ir51 2.11", "H66": "Ir52 1.59"}, "bader_charges_e": {"Ir51": 0.1, "Ir52": -0.01, "C65": -0.14, "H66": -0.06}, "work_function_eV": 5.42, "d_band_centres_from_the_fermi_level_eV": {"Ir51": -2.39, "Ir52": -2.56}, "dipole_e_Å": 0.13}, {"state": "the path's start", "is": "a minimum", "energy_eV": 0.16, "lengths_Å": {"H66–C65": 2.43, "H66–Ir52": 1.86, "C65–Ir51": 2.12}, "other_bonds_since_the_reactants": "Ir51–H66 and Ir56–H66 formed"}, {"state": "the saddle", "is": "a saddle", "energy_eV": 0.68, "lengths_Å": {"H66–C65": 1.51, "H66–Ir52": 2.94, "C65–Ir51": 2.24}, "angles_deg": {"Ir52–H66–C65": 107, "Ir51–C65–H66": 47}, "imaginary_wavenumber_per_cm": 896, "stiff_vibrations_per_cm": [1436, 1443, 1968, 3024, 3110, 3166], "bonded_neighbours_Å": {"Ir51": "H66 1.64, C65 2.24, 9 Ir at 2.73 to 2.82", "Ir52": "9 Ir at 2.66 to 2.75", "C65": "H68 1.09, H67 1.09, H69 1.09, Ir51 2.24", "H66": "Ir51 1.64"}, "bader_charges_e": {"Ir51": 0.04, "Ir52": -0.08, "C65": -0.16, "H66": 0.07}, "work_function_eV": 5.13, "dipole_e_Å": 0.29}, {"state": "the path's end", "is": "a minimum", "energy_eV": 0.07, "lengths_Å": {"H66–C65": 1.09, "H66–Ir52": 3.9, "C65–Ir51": 3.58}, "bonded_neighbours_Å": {"Ir51": "9 Ir at 2.68 to 2.71", "Ir52": "9 Ir at 2.68 to 2.71", "C65": "H69 1.09, H68 1.09, H67 1.09, H66 1.09", "H66": "C65 1.09"}, "bader_charges_e": {"Ir51": -0.06, "Ir52": -0.07, "C65": 0.0, "H66": -0.01}, "work_function_eV": 5.5, "dipole_e_Å": 0.09}, {"state": "the surface after the step", "is": "a minimum", "bonded_neighbours_Å": {"Ir51": "9 Ir at 2.68 to 2.71", "Ir52": "9 Ir at 2.68 to 2.71"}, "bader_charges_e": {"Ir51": -0.07, "Ir52": -0.07}, "work_function_eV": 5.63, "dipole_e_Å": 0.01}, {"state": "the leaving gas", "is": "a molecule of CH₄", "lengths_Å": {"H66–C65": 1.09}, "bonded_neighbours_Å": {"C65": "H68 1.09, H67 1.09, H66 1.09, H69 1.09", "H66": "C65 1.09"}, "bader_charges_e": {"C65": 0.02, "H66": 0.0}, "homo_lumo_gap_eV": {"r²SCAN+rVV10": 9.74}}]}, "structures": {"about": "Positions in Å of the reacting groups and the atoms that hold them, with the vacuum along +z. The slab is periodic in its plane, so two bonded atoms may be printed a cell apart. The minima and saddles are r²SCAN+rVV10's.", "the path's start": "Ir51 2.71 1.50 12.76; Ir52 1.32 3.94 12.59; Ir56 4.10 3.94 12.59; C65 2.69 1.14 14.85; H66 2.72 3.20 13.57; H67 2.60 0.07 15.07; H68 1.83 1.67 15.27; H69 3.62 1.52 15.26", "the saddle": "Ir51 2.70 1.56 12.74; Ir52 1.34 3.94 12.56; Ir56 4.08 3.94 12.58; C65 2.59 1.45 14.98; H66 3.34 2.35 14.02; H67 2.46 0.38 15.08; H68 1.70 2.00 15.28; H69 3.44 1.75 15.59", "the path's end": "Ir51 2.71 1.57 12.57; Ir52 1.36 3.91 12.57; Ir56 4.07 3.91 12.57; C65 1.85 1.08 16.01; H66 2.63 1.60 15.44; H67 1.82 0.04 15.71; H68 0.88 1.55 15.79; H69 2.07 1.16 17.07"}, "run_times": ["search for the lowest product with the learned potential PET-MAD and D3(BJ), 2 runs (69 atoms): 64 to 237 s each on 16 vCPUs (AMD EPYC).", "first guesses at the step's saddles with the learned potential PET-MAD and D3(BJ), 2 runs (69 atoms): 144 to 202 s each on 16 vCPUs (AMD EPYC, Intel Xeon).", "relaxations with a learned potential, and not DFT, 2 runs (64 to 69 atoms): 1 to 42 s each on one shared H100.", "checks of the proposed structures with the learned potential PET-MAD and D3(BJ), 3 runs (69 atoms): 16 to 69 s each on 8 vCPUs (AMD EPYC).", "r²SCAN+rVV10 relaxation in our DFT code, with the learned potential PET-MAD choosing the steps, 9 runs (64 to 69 atoms): 104 to 394 s each on 16 vCPUs (AMD EPYC, Intel Xeon).", "r²SCAN+rVV10 single point in our DFT code, with a search for lower electronic states, 12 runs (64 to 69 atoms): 474 to 1,868 s each on 16 vCPUs (AMD EPYC, Intel Xeon, Intel Xeon Platinum 8259CL).", "r²SCAN+rVV10 relaxation of a molecule in our DFT code, with the learned potential PET-MAD choosing the steps, 2 runs (5 atoms): 15 to 30 s each on 8 vCPUs (AMD EPYC, Intel Xeon).", "r²SCAN+rVV10 single point of a molecule in our DFT code, with a search for lower electronic states, 2 runs (5 atoms): 18 to 50 s each on 8 vCPUs (AMD EPYC, Intel Xeon).", "search for the step's paths with the learned potential PET-MAD and D3(BJ) (69 atoms): 878 s on 16 vCPUs (AMD EPYC).", "searches for saddles and their ends with a learned potential, and not DFT, 3 runs (69 atoms): 3 to 40 s each on one shared H100.", "turning groups about their bonds, with no energies: 2 s on 4 vCPUs (Intel Xeon).", "r²SCAN+rVV10 search for saddles and their ends in our DFT code, with the learned potential PET-MAD choosing the steps (69 atoms): 5,328 s on 16 vCPUs (AMD EPYC 9755).", "rev-vdW-DF2 single point of a molecule in our DFT code, with a search for lower electronic states (5 atoms): 63 s on 8 vCPUs (Intel Xeon).", "RPBE single point of a molecule in our DFT code, with a search for lower electronic states (5 atoms): 33 s on 8 vCPUs (Intel Xeon).", "rev-vdW-DF2 single point in our DFT code, with a search for lower electronic states (69 atoms): 355 s on 16 vCPUs (AMD EPYC).", "RPBE single point in our DFT code, with a search for lower electronic states (69 atoms): 402 s on 16 vCPUs (AMD EPYC).", "rev-vdW-DF2 single points on 3 structures in our DFT code, with a search for lower electronic states (69 atoms): 1,779 s on 16 vCPUs (Intel Xeon).", "RPBE single points on 3 structures in our DFT code, with a search for lower electronic states (69 atoms): 1,560 s on 16 vCPUs (Intel Xeon).", "r²SCAN+rVV10 force constants by finite differences in our DFT code, 4 runs (64 to 69 atoms): 634 to 4,117 s each on 16 vCPUs (AMD EPYC, Intel Xeon).", "r²SCAN+rVV10 force constants by finite differences in our DFT code (5 atoms): 304 s on 8 vCPUs (Intel Xeon)."]}